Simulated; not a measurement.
{"formula": "Fe2IrPt", "space_group": "P4/mmm", "property": "magnetic ground state among collinear orders", "method": {"name": "r²SCAN", "program": "dft", "known_error": "On metals of V to Ni other than oxides and halides in our tests, it told rightly whether a magnet has a net moment or is an antiferromagnet in 82 of 96, made strong magnets' net moments 14% too large on average, and gave moments to 13 of 22 that have no magnetic order. Its competing phases and elements may have used any of our builds. Put on one zero, their energies agreed within 0.13 meV per atom in nine of ten, but about one magnetic run in fifty ended in another state."}, "notes": ["The moments are spins alone, and a site's is that within a sphere whose radius is about 0.4 of its atom's shortest bond.", "The values with spin–orbit coupling rest on a further run, with no atom moved and the spins started along c. All the others leave it out.", "Plain r²SCAN's moments in the antiferromagnetic metals that we tested were about right where the measured ones are large, but 1 to 2 μB too high where those are about 2 μB or less. Plain r²SCAN also gives moments, small or large, to many metals that have no magnetic order."], "caution": "Some of these results are doubtful; see the notes after them.", "structure": {"cell": {"a": 2.782, "c": 7.035}, "sites": [["Fe", "2g", 0, 0, 0.2416], ["Ir", "1c", 0.5, 0.5, 0], ["Pt", "1d", 0.5, 0.5, 0.5]], "relaxed_in": "r²SCAN", "starting_structure": "a calculated one from the Alexandria database"}, "values": {"magnetic_order": "antiferromagnetic", "kind_of_order_is_decided_in_this_method": true, "net_moment_μB_per_formula_unit": 0.0, "site_moments_μB": {"Fe": [3.27, -3.27]}, "with_spin_orbit": {"sizes_of_spin_moments_μB": {"Fe": 3.26}}, "without_it_on_the_same_k_points": {"sizes_of_spin_moments_μB": {"Fe": 3.27}}, "list_of_orders": [{"order": "the ground state's order (spins opposed in all of the Fe–Fe pairs at 2.82 Å, all at 3.39 Å and all at 3.61 Å)", "energy_meV_per_magnetic_atom": -154}, {"order": "spins opposed in half of the Fe–Fe pairs at 2.82 Å, none at 3.39 Å and none at 3.61 Å", "energy_meV_per_magnetic_atom": -103}, {"order": "spins opposed in all of the Fe–Fe pairs at 2.82 Å, all at 3.39 Å and none at 3.61 Å", "energy_meV_per_magnetic_atom": -58}, {"order": "spins opposed in none of the Fe–Fe pairs at 2.82 Å, all at 3.39 Å and all at 3.61 Å", "energy_meV_per_magnetic_atom": -32}, {"order": "parallel spins", "energy_meV_per_magnetic_atom": 0}]}, "ground_state": {"method": "r²SCAN", "program": "dft", "energy_above_hull_meV_per_atom": 0}, "notes_on_the_results": {"notes": ["By their coarse meshes of k-points, the list's energies can be several meV off.", "Spins are opposed in all of the Fe–Fe pairs at 2.78 Å and in all at 3.40 Å. The spins form alternating (112) layers, 1.7 Å apart.", "This is the lowest state found from 14 collinear starts. The list's distances and energies, per Fe, are from rougher runs with fewer k-points, on the structure relaxed from parallel spins. With the two compared states relaxed and with the full k-points, this state lies 165 meV per Fe below parallel spins. The list leaves out further states, from −21 up."]}}